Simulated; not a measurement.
{"formula": "Na2FeSn(PO4)3", "space_group": "C2", "property": "Mössbauer parameters", "of": {"nucleus": "119Sn"}, "method": {"name": "r²SCAN", "program": "dft", "known_error": "In our tests its isomer shifts missed 27 measured ones by 0.12 mm/s on average, and its splittings were typically a quarter off, and too large for tin(II)."}, "notes": ["The parameters are for atoms at rest. Velocities are for the γ ray of 23.87 keV. They are calculated without the U, on the structure and in the magnetic order that r²SCAN+U gave. The splitting has the sign of eQVzz, for the excited level's tabulated quadrupole moment Q of −132 mb (Stone, IAEA, INDC(NDS)-0833, 2021).", "The hyperfine field rests on the calculated magnetic order, leaves out its orbital and dipolar parts, and isn't given as a value. At Sb in Pd₂MnSb it was 15% too large (Phys. Rev. C 13, OSTI 7362589).", "The isomer shift is against CaSnO₃ or SnO₂, from the density at the nucleus by a straight line that is fitted to the measured shifts of 27 sites. How well it ranks similar crystals hasn't been tested.", "Spin–orbit coupling is left out, which can move the gradients at and beside Sn. In our tests it moved some heavy elements' by next to nothing, and Bi's in Bi₂Se₃ by over half.", "The gradients are those of the magnetic state, whose order, uneven filling of the orbitals or slight distortion can give a site a gradient or an asymmetry that the structure's symmetry forbids.", "Where the asymmetry is near 1, the signs and Vzz's axis say little.", "The remaining notes are on the crystal's structure and ground state.", "In our tests on oxides, the gap in r²SCAN with a U missed measured ones by 0.5 eV on average, and was about as often too wide as too narrow.", "r²SCAN+U can choose the wrong magnetic order, or give one to a crystal that really has none."], "values": {"sites": {"Sn": {"isomer_shift_mm_per_s": -0.29, "quadrupole_splitting_mm_per_s": -0.1, "Vzz_1e21_V_per_m2": 1.05, "asymmetry": 0.81, "Vzz_axis": "at 65° to its shortest bond (to O)", "contact_hyperfine_field_T": null}}}, "structure": {"cell": {"a": 15.083, "b": 8.716, "c": 8.894, "beta": 124.87}, "sites": [["Na", "4c", 0.1816, 0, -0.0075], ["Na", "4c", 0.2331, 0.6741, 0.24], ["Fe", "4c", 0.099, 0.6784, 0.7984], ["Sn", "4c", 0.1095, 0.1832, 0.3204], ["P", "2a", 0, 0.8883, 0], ["P", "2b", 0, 0.9733, 0.5], ["P", "4c", 0.1472, 0.3317, 0.0048], ["P", "4c", 0.149, 0.5314, 0.514], ["O", "4c", 0.0402, 0.5888, 0.3543], ["O", "4c", 0.0465, 0.2504, 0.844], ["O", "4c", 0.0682, 0.8783, 0.675], ["O", "4c", 0.0783, 0.9908, 0.1669], ["O", "4c", 0.0742, 0.7912, 0.9739], ["O", "4c", 0.0811, 0.0754, 0.4926], ["O", "4c", 0.1564, 0.3049, 0.1838], ["O", "4c", 0.1507, 0.5051, 0.9851], ["O", "4c", 0.1576, 0.3555, 0.5065], ["O", "4c", 0.1699, 0.5673, 0.6997], ["O", "4c", 0.236, 0.6074, 0.4981], ["O", "4c", 0.2417, 0.2586, 0.009]], "relaxed_in": "r²SCAN+U (U = 2.5 eV on Fe)", "starting_structure": "a calculated one from the Materials Project"}, "ground_state": {"method": "r²SCAN+U", "program": "dft", "energy_above_hull_meV_per_atom": 2, "magnetic_order": "antiferromagnetic"}, "notes_on_the_results": {"notes": ["At Sn the calculation gives a contact hyperfine field of size 5.7 T.", "By Löwdin's projections, Sn's valence shell holds 0.74 s and 1.39 p electrons, of which the p orbital along the axis of Vzz holds 0.46 electrons, and the two across it 0.47 each on average. These counts move charge from anions to cations, so they compare only between sites with like neighbours, and to about 0.03 electron. In our tests an imbalance of under 0.2 electron followed the gradient poorly. In a few test crystals an s electron was worth about +3.6 mm/s of shift, and a p electron −0.4."]}, "run_times": {"this_property": ["r²SCAN single point, 2 runs (38 atoms, spin-polarised): 39 s (24 k-points) and 2.1 min (96 k-points) on 16 vCPUs (Intel Xeon).", "r²SCAN single point with electric field gradients (38 atoms, 96 k-points, spin-polarised): 3.1 min on 16 vCPUs (Intel Xeon).", "r²SCAN single point (38 atoms, 96 k-points, spin-polarised): 3.3 min on 16 vCPUs (Intel Xeon).", "Together these used 2.4 vCPU-hours."]}}